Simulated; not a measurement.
{"formula": "Bi4As2S3", "space_group": "P-3m1", "property": "shifts of the vibrations at Γ with pressure", "method": {"name": "harmonic modes at Γ, from force constants by displacements in r²SCAN+rVV10, in cells with 2% less and more volume, with the shape and atoms relaxed", "program": "The DFT code, with our own scripts for the modes and their slopes", "known_error": "In our tests on 14 insulators without moments, half of 62 measured slopes, all under 10 cm⁻¹ per GPa, were met within 0.4, and nine in ten within 1.1."}, "notes": ["A Grüneisen parameter is −d ln ν/d ln V, and a slope is that times the frequency over the bulk modulus, both at zero pressure and 0 K.", "A line whose frequency is imaginary or zero is given no shift.", "Under 50 cm⁻¹ neither a Grüneisen parameter nor a slope counts as a value, since a small error in the forces can change them much.", "In our tests, two codes' Grüneisen parameters differed by up to 0.15 for lines above 170 cm⁻¹, and mostly by up to 0.4 for those from 90 to 150, and none under 90 was compared. For a line near 90 cm⁻¹ that pressure softens fast, they were −5.9 and −4.4.", "Polar modes are taken at their transverse frequencies.", "A negative frequency is an imaginary one.", "The vibrations are calculated without spin–orbit coupling, which can shift them with such heavy atoms.", "The remaining notes are on the crystal's structure and ground state.", "Without spin–orbit coupling, the gap in r²SCAN+rVV10 of a compound of Pb, Bi or Po can be far wider than the real one, as it is in PbTe and Bi₂Te₃.", "With spin–orbit coupling a gap in r²SCAN+rVV10 is usually too narrow, so it needn't be nearer the real one than the gap without."], "caution": "Some of these results are doubtful; see the notes after them.", "structure": {"cell": {"a": 4.109, "c": 16.239}, "sites": [["Bi", "2c", 0, 0, 0.3339], ["Bi", "2d", "1/3", "2/3", 0.1126], ["As", "2d", "1/3", "2/3", 0.7887], ["S", "1a", 0, 0, 0], ["S", "2d", "1/3", "2/3", 0.4179]], "relaxed_in": "r²SCAN+rVV10", "starting_structure": "a calculated one from the Alexandria database"}, "values": {"highest_mode_slope_cm-1_per_GPa": 4.6, "highest_mode_gruneisen_parameter": 0.75, "least_gruneisen_parameter_of_modes_from_50_cm-1": 0.1, "modes": [{"frequency_cm-1": -4, "symmetry": "Eu", "allowed_in": "infrared", "gruneisen_parameter": null, "slope_cm-1_per_GPa": null, "kinetic_energy_and_motion": "Bi 41%, As 33%, S 26%; stretches Bi–As and Bi–S"}, {"frequency_cm-1": 18, "symmetry": "Eg", "allowed_in": "Raman", "gruneisen_parameter": null, "slope_cm-1_per_GPa": null, "kinetic_energy_and_motion": "Bi 93%"}, {"frequency_cm-1": 48, "symmetry": "A1g", "allowed_in": "Raman", "gruneisen_parameter": null, "slope_cm-1_per_GPa": null, "kinetic_energy_and_motion": "Bi 81%"}, {"frequency_cm-1": 55, "symmetry": "Eg", "allowed_in": "Raman", "gruneisen_parameter": 1.5, "slope_cm-1_per_GPa": 2.1, "kinetic_energy_and_motion": "Bi 90%"}, {"frequency_cm-1": 61, "symmetry": "Eu", "allowed_in": "infrared", "gruneisen_parameter": 2.6, "slope_cm-1_per_GPa": 3.9, "kinetic_energy_and_motion": "Bi 75%, S 20%"}, {"frequency_cm-1": 78, "symmetry": "A2u", "allowed_in": "infrared", "gruneisen_parameter": 0.8, "slope_cm-1_per_GPa": 1.6, "kinetic_energy_and_motion": "Bi 85%"}, {"frequency_cm-1": 100, "symmetry": "A1g", "allowed_in": "Raman", "gruneisen_parameter": 1.1, "slope_cm-1_per_GPa": 2.7, "kinetic_energy_and_motion": "Bi 86%"}, {"frequency_cm-1": 125, "symmetry": "Eg", "allowed_in": "Raman", "gruneisen_parameter": 2.0, "slope_cm-1_per_GPa": 6.3, "kinetic_energy_and_motion": "As 74%; stretches Bi–As"}, {"frequency_cm-1": 164, "symmetry": "A2u", "allowed_in": "infrared", "gruneisen_parameter": 0.1, "slope_cm-1_per_GPa": 0.2, "kinetic_energy_and_motion": "As 66%, Bi 25%; stretches Bi–As"}, {"frequency_cm-1": 172, "symmetry": "Eu", "allowed_in": "infrared", "gruneisen_parameter": 1.02, "slope_cm-1_per_GPa": 4.4, "kinetic_energy_and_motion": "S 67%, As 32%; stretches Bi–S"}, {"frequency_cm-1": 186, "symmetry": "A1g", "allowed_in": "Raman", "gruneisen_parameter": 0.62, "slope_cm-1_per_GPa": 2.9, "kinetic_energy_and_motion": "As 78%, Bi 22%; stretches Bi–As"}, {"frequency_cm-1": 191, "symmetry": "Eu", "allowed_in": "infrared", "gruneisen_parameter": 0.76, "slope_cm-1_per_GPa": 3.6, "kinetic_energy_and_motion": "S 78%, As 15%; stretches Bi–S"}, {"frequency_cm-1": 202, "symmetry": "Eg", "allowed_in": "Raman", "gruneisen_parameter": 1.8, "slope_cm-1_per_GPa": 9.1, "kinetic_energy_and_motion": "S 81%; stretches Bi–S"}, {"frequency_cm-1": 213, "symmetry": "A2u", "allowed_in": "infrared", "gruneisen_parameter": 0.44, "slope_cm-1_per_GPa": 2.4, "kinetic_energy_and_motion": "S 83%, As 16%; stretches Bi–S"}, {"frequency_cm-1": 242, "symmetry": "A2u", "allowed_in": "infrared", "gruneisen_parameter": 0.49, "slope_cm-1_per_GPa": 2.9, "kinetic_energy_and_motion": "S 88%; stretches Bi–S"}, {"frequency_cm-1": 245, "symmetry": "A1g", "allowed_in": "Raman", "gruneisen_parameter": 0.75, "slope_cm-1_per_GPa": 4.6, "kinetic_energy_and_motion": "S 88%; stretches Bi–S"}], "bulk_modulus_GPa": 40, "percent_change_of_axes_for_1_percent_of_volume": {"a": 0.17, "c": 0.66}}, "ground_state": {"method": "r²SCAN+rVV10", "program": "dft", "energy_above_hull_meV_per_atom": 60, "magnetic_order": "none"}, "notes_on_the_results": {"notes": ["The lowest frequency is too near zero to tell whether the crystal would distort, since for such a vibration a real one under 21 cm⁻¹ can't be told from an imaginary one.", "Its harmonic spectrum, by frozen waves, leaves it unsettled whether any mode is imaginary. The lowest came out at 9i cm⁻¹ at Γ.", "The remaining notes are on the crystal's structure and ground state.", "The crystal's relaxation moved far from the starting structure.", "Spin–orbit coupling takes the ground state's density of states at the Fermi level from 0.00 to 0.03 per eV per atom."]}, "run_times": {"this_property": ["r²SCAN+rVV10 relaxation in a fixed cell, 7 runs (9 atoms, 225 k-points): from 7 s (3 steps) to 14 s (5 steps) on 16 vCPUs (AMD EPYC), summing to 76 s.", "r²SCAN+rVV10 finite-difference Γ-point phonons with their ground state, 4 runs (9 atoms): from 46 s (144 k-points) to 98 s (441 k-points) on 16 vCPUs (AMD EPYC), summing to 5.5 min.", "Together these used 1.8 vCPU-hours."]}}